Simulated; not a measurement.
{"formula": "SrC2O4·H2O", "space_group": "P-1", "property": "Seebeck coefficient against doping and temperature", "of": {"carriers": "holes"}, "method": {"name": "Boltzmann equation at a constant relaxation time, on r²SCAN's bands with spin–orbit coupling", "program": "The DFT code and BoltzTraP2 26.3.1", "known_error": "In our only tests with gaps over 1 eV in r²SCAN, on three oxides and TiCoSb, whose gaps reach 2.2 eV, it fell short of all 14 measured coefficients, typically by a third."}, "notes": ["BoltzTraP2 interpolated the bands from 246 k-points that symmetry leaves distinct, and misses further points near the edges by about 2 meV.", "Each mass is that of one parabolic band with as many holes and the same conductivity or Seebeck coefficient.", "The values without an axis are for grains of all orientations side by side. In so low a symmetry the axes are the conductivity's principal ones, which are found anew at each doping and temperature.", "While one sign of carrier conducts, the coefficient depends on how the relaxation time changes with energy, and not on its length. The second set of values has scattering in proportion to the density of states, which in doped crystals missed measurements by more, nearly always falling short, and sometimes had the wrong sign.", "Doping only moves the Fermi level in the static crystal's bands, which is crude at 10²¹ per cm³. Phonon drag and polarons are left out, and whether the crystal can be so doped or so heated isn't calculated.", "The remaining notes are on the crystal's structure and ground state.", "The gap in r²SCAN is typically 20 to 30% too narrow, by our tests."], "caution": "Some of these results are doubtful; see the notes after them.", "structure": {"cell": {"a": 6.501, "b": 6.518, "c": 6.522, "alpha": 77.93, "beta": 70.53, "gamma": 71.35}, "sites": [["Sr", "2i", 0.192, 0.1885, 0.4804], ["H", "2i", 0.283, 0.3131, 0.9918], ["H", "2i", 0.3262, 0.513, 0.0543], ["C", "2i", 0.0647, 0.0637, 0.0331], ["C", "2i", 0.3954, 0.6032, 0.5032], ["O", "2i", 0.0716, 0.0261, 0.2275], ["O", "2i", 0.1515, 0.1946, 0.8856], ["O", "2i", 0.2151, 0.572, 0.502], ["O", "2i", 0.3538, 0.357, 0.0824], ["O", "2i", 0.425, 0.7826, 0.5094]], "relaxed_in": "r²SCAN", "starting_structure": "a calculated one from the Materials Cloud three-dimensional crystals database, as copied in the data set Massive Atomic Diversity"}, "values": {"net_doping_per_cm3": [1e+18, 1e+19, 1e+20, 1e+21], "seebeck_coefficient_microvolt_per_K": {"300 K": [764, 566, 368, 174], "600 K": [820, 622, 423, 225], "900 K": [849, 651, 452, 253]}, "seebeck_coefficient_with_scattering_by_density_of_states_microvolt_per_K": {"300 K": [675, 478, 285, 126], "600 K": [788, 590, 392, 203], "900 K": [836, 638, 440, 245]}, "seebeck_coefficient_by_axis_microvolt_per_K": {"best conducting": {"300 K": [763, 564, 366, 170], "600 K": [809, 610, 412, 212], "900 K": [839, 640, 442, 244]}, "second": {"300 K": [768, 570, 373, 185], "600 K": [838, 640, 442, 244], "900 K": [861, 662, 464, 264]}, "third": {"300 K": [758, 560, 362, 169], "600 K": [812, 613, 415, 216], "900 K": [850, 652, 454, 256]}}, "conductivity_over_relaxation_time_1e18_per_ohm_m_s": {"300 K": [0.0045, 0.045, 0.45, 4.0], "600 K": [0.003, 0.03, 0.3, 2.8], "900 K": [0.0023, 0.023, 0.23, 2.2]}, "conductivity_over_relaxation_time_by_axis_1e18_per_ohm_m_s": {"best conducting": {"300 K": [0.007, 0.07, 0.69, 6.3], "600 K": [0.0044, 0.044, 0.44, 4.1], "900 K": [0.0032, 0.032, 0.32, 3.0]}, "second": {"300 K": [0.0045, 0.045, 0.44, 4.0], "600 K": [0.0033, 0.033, 0.33, 3.2], "900 K": [0.0027, 0.027, 0.27, 2.6]}, "third": {"300 K": [0.0021, 0.021, 0.21, 1.8], "600 K": [0.0013, 0.013, 0.13, 1.2], "900 K": [0.00099, 0.0099, 0.098, 0.93]}}, "fermi_level_below_the_valence_band_top_eV": {"300 K": [-0.16, -0.11, -0.04, 0.02], "600 K": [-0.39, -0.27, -0.15, -0.03], "900 K": [-0.64, -0.46, -0.28, -0.09]}, "conductivity_mass_in_electron_masses": {"300 K": [6.2, 6.2, 6.3, 7.0], "600 K": [9.3, 9.3, 9.4, 10], "900 K": [12, 12, 12, 13]}, "seebeck_mass_in_electron_masses": {"300 K": [8.1, 8.1, 8.1, 7.7], "600 K": [6.3, 6.3, 6.2, 5.9], "900 K": [5.2, 5.2, 5.2, 5.0]}, "highest_power_factor_over_relaxation_time_1e10_W_per_m_K2_s": {"300 K": 12, "600 K": 14, "900 K": 14}, "doping_at_that_power_factor_per_cm3": {"300 K": 9e+20, "600 K": 1e+21, "900 K": 1e+21}, "seebeck_coefficient_at_that_power_factor_microvolt_per_K": {"300 K": 184, "600 K": 225, "900 K": 253}, "gap_of_these_bands_eV": 4.01}, "ground_state": {"method": "r²SCAN", "program": "dft", "energy_above_hull_meV_per_atom": 56, "magnetic_order": "none"}, "notes_on_the_results": {"notes": ["The holes are so heavy that they may hop rather than move in bands, which the calculation assumes.", "The bands have a gap of 4.01 eV, against a gap of 4.01 eV without spin–orbit coupling.", "Within 0.3 eV of their top, the valence bands have maxima at the zone-boundary point k = (0.5, 0, 0.5) (one valley), at the zone-boundary point k = (0.5, 0.5, 0) (one valley, 0.02 eV lower), at the zone-boundary point k = (0, 0.5, 0.5) (one valley, 0.04 eV lower) and at the zone-boundary point k = (0, 0.5, 0.5) (one valley, 0.22 eV lower). Here k is in the reciprocal axes of the conventional cell. Valleys with a barrier of under 15 meV between them count as one.", "The highest power factor is sought among the dopings of 10¹⁷ to 10²¹ per cm³ that give the coefficient the carriers' own sign, and leave the Fermi level within 0.5 eV of the gap. At 600 and 900 K it is still rising at one of those limits."]}, "run_times": {"this_property": ["r²SCAN+SOC single point with band energies, 2 runs (20 atoms, 36 k-points): 24 s (bands at 88 k-points) and 73 s (bands at 194 k-points) on 16 vCPUs.", "BoltzTraP2, band interpolation and Boltzmann transport (20 atoms, 9 bands, 246 irreducible k-points): 4 s on 4 vCPUs (Intel Xeon).", "BoltzTraP2, band interpolation and search for valleys (20 atoms, 9 bands, 246 irreducible k-points): 2 s on 4 vCPUs (Intel Xeon).", "Together these used 26 vCPU-minutes."]}}